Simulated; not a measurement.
{"formula": "Sr3Ga4Si2", "space_group": "C2/m", "property": "optical response and colour of a metal", "method": {"name": "r²SCAN", "program": "dft", "known_error": "In our tests on 21 metals, its reflectance near 633 nm missed the measured one by 4 percentage points in the median, but by 19 to 28 in copper, TiN and AuAl₂, and in an earlier test by 38 in VN."}, "notes": ["The spectrum is that of independent particles, without local fields or spin–orbit coupling. The free electrons' damping isn't calculated, but taken as 0.1 eV. The transitions between bands are smeared by 0.1 eV, and their lifetimes, which would smooth peaks and dips, are left out.", "A reflectance is a flat surface's at normal incidence, and the colour is that of its mirror reflection in daylight. They and ε are means over polarisations. The film is free-standing and has that mean ε, and the sunlight is AM1.5G. The sphere is far smaller than the wavelength, and a value for a range is a mean over photon energy. The dip is the lowest clear local minimum from 390 to 750 nm, and its place is only rough.", "The lowest plasmon is taken as the first energy at which ε₁ rises through zero with an ε₂ under 2, or under 5 if that zero is sharp. The strongest peak of energy loss can lie far higher. Over 8 eV ε₁ often grazes zero, so the plasmon can be many eV wide, and another zero could have counted. Its energy hasn't been tested against measurement."], "structure": {"cell": {"a": 11.991, "b": 4.231, "c": 8.715, "beta": 94.62}, "sites": [["Sr", "2a", 0, 0, 0], ["Sr", "4i", 0.3318, 0, 0.3342], ["Ga", "4i", 0.0513, 0, 0.3842], ["Ga", "4i", 0.2718, 0, 0.9409], ["Si", "4i", 0.3859, 0, 0.7217]], "relaxed_in": "r²SCAN", "starting_structure": "a calculated one from the Alexandria database"}, "values": {"unscreened_plasma_energy_of_free_electrons_eV": 2.99, "least_unscreened_plasma_energy_over_polarisations_eV": 2.58, "polarisation_of_plasmon_and_onset": "in the direction in which the crystal conducts best", "lowest_plasmon_eV": 12.48, "interband_onset_eV": null, "reflectance_percent": {"450 nm": 42, "550 nm": 45, "633 nm": 41, "650 nm": 40}, "permittivity_at_633_nm": {"ε1": 15, "ε2": 14}, "dip_in_reflectance": {"wavelength_nm": 440, "reflectance_percent": 41}, "interband_ε2": {"0.5 eV": 16, "0.75 eV": 8.8, "1 eV": 9.1, "1.25 eV": 8.0, "1.5 eV": 7.6, "2 eV": 15, "3 eV": 15, "5 eV": 6.7}, "colour_CIELAB": {"L*": 72, "a*": -4, "b*": 1, "C*": 4}, "sunlight_absorbed_by_an_opaque_piece_percent": 58, "daylight_through_a_10_nm_film_percent": 24, "width_of_hyperbolic_range_eV": 0.0, "absorption_of_a_small_sphere_in_water_um2_per_um3": {"400 to 700 nm": 11, "700 to 1350 nm": 6.8}, "mean_interband_ε2_from_800_to_2500_nm": 9.0}, "ground_state": {"method": "r²SCAN", "program": "dft", "energy_above_hull_meV_per_atom": 0, "magnetic_order": "none"}, "notes_on_the_results": {"notes": ["The free electrons' plasma energy is 2.99 eV (3.4 along b, 2.9 at 31° from c and 2.6 at 35° from a). The plasmon is given for light polarised in the direction in which the crystal conducts best. That polarisation's ε₁ first rises through zero at 0.84 eV, but with an ε₂ of 8.0 that is too damped to count as a plasmon. The lowest zero that is sharp, or has little loss, is the plasmon at 12.48 eV.", "Up to 8 eV, the mean ε₂ of the transitions between bands has a local peak of 19 at 2.3 eV. For light polarised in the direction in which the crystal conducts best, the ε₂ of the transitions between bands is already over 1 at 0.3 eV, the lowest energy that is looked at, so no onset is given. A clear window, in which it stays under 1 just above the plasmon, is looked for only where the plasmon lies under 5 eV.", "At 633 nm, by axis, ε is 6.7 + 5.6i at 39° from a, 19 + 15i along b and 20 + 21i at 34° from c. Depending on the polarisation, the reflectance runs from 27 to 50%, a contrast of 23 points.", "Between 0.5 and 5 eV, a small sphere of it in water absorbs with its most prominent peak at 0.80 eV, where its cross-section for each volume is 8.3 μm² per μm³ and ε is −1.9 + 8.2i for the polarisation that absorbs most. By 5 eV that cross-section has risen further, to 72. The sphere's plasmon needs ε₁ near −3.5 and a small ε₂.", "From 3.08 eV to 5.34 eV, ε₁ is negative for one polarisation and positive for another, and that is the widest of several such stretches. But to count as hyperbolic it has to be larger in size than ε₂ in both, and no such range is 0.05 eV wide. Within that stretch it comes nearest at 4.08 eV, where ε is −5.8 + 11i along b and 4.7 + 8.5i at 37° from a."]}, "run_times": {"this_property": ["r²SCAN single point with independent-particle optics (9 atoms, 288 k-points, 144-point k-mesh for the optics, 123 bands, k·p interpolation between the k-points): 1.8 min on 4 vCPUs (AMD EPYC)."]}}